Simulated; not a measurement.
{"material": "amorphous Hf₇₈W₂₂ oxide", "nominal_atomic_percent": {"Hf": 24.22, "O": 68.94, "W": 6.83}, "how_its_cells_were_made": "The learned potential PET-MAD-S 1.6 cooled 6 melts of about 102 atoms (starting temperature 4200 to 4500 K) at 92 to 99 K/ps, with its pressure corrected to DFT's, to 45% of their starting temperature, and then to 300 K in a few ps. VASP, in r²SCAN+rVV10 without spin, then relaxed each glass's atoms and volume at 0 K. Springs kept the hot anions from pairing. So fast a quench leaves more disorder than a real glass has, and the composition may really crystallise or unmix.", "cell": "Number 6 of 6. One cell's values scatter about the glass's.", "atoms_in_the_cell": {"Hf": 24, "O": 69, "W": 7}, "structure": {"method": "A learned potential's quench, last relaxed in r²SCAN+rVV10 by our DFT code.", "cubic_cell_side_angstrom": 10.923, "positions_angstrom": {"Hf": [[4.17, 1.65, 5.84], [4.27, 6.12, 0.67], [2.63, 8.74, 1.96], [1.31, 4.22, 5.55], [4.13, 4.01, 8.16], [10.1, 8.31, 0.71], [4.34, 9.95, 10.54], [9.82, 6.21, 4.33], [10.64, 5.71, 7.89], [4.91, 7.1, 8.1], [3.18, 9.97, 7.76], [8.22, 7.79, 7.98], [7.51, 5.03, 9.95], [6.85, 5.49, 2.22], [2.22, 4.9, 2.6], [4.29, 9.36, 4.64], [2.61, 1.35, 2.71], [1.06, 0.14, 0.19], [6.73, 9.13, 2.36], [2.01, 7.43, 5.68], [1.53, 3.51, 10.52], [10.54, 9.39, 6.28], [4.6, 4.95, 4.79], [6.84, 10.46, 6.41]], "O": [[2.48, 6.74, 1.95], [3.46, 0.38, 4.34], [1.21, 10.76, 2.57], [10.28, 7.7, 7.6], [2.55, 8.53, 4.04], [0.52, 4.44, 1.38], [6.16, 10.04, 0.35], [6.89, 9.71, 8.58], [8.27, 0.7, 10.18], [10.76, 10.63, 4.74], [7.66, 1.1, 7.28], [1.09, 8.94, 0.58], [6.21, 0.99, 4.96], [6.75, 0.37, 2.48], [3.72, 8.19, 6.51], [3.01, 10.67, 0.9], [6.93, 3.23, 2.61], [0.55, 4.66, 9.31], [4.29, 0.2, 9.04], [10.17, 10.57, 1.04], [5.25, 2.35, 7.39], [4.06, 5.74, 9.39], [0.67, 2.8, 6.99], [1.61, 5.83, 6.9], [8.44, 3.4, 8.78], [4.52, 1.81, 2.16], [4.97, 7.2, 4.63], [4.82, 5.51, 6.81], [10.47, 6.53, 10.77], [8.1, 6.25, 0.71], [9.03, 4.06, 0.21], [8.72, 9.87, 3.17], [0.04, 7.75, 5.03], [8.91, 5.05, 2.81], [3.23, 3.54, 6.25], [10.65, 0.28, 7.43], [1.7, 10.69, 9.18], [1.51, 9.12, 6.82], [6.46, 9.23, 4.58], [1.64, 1.94, 1.0], [2.71, 5.64, 4.63], [10.23, 7.12, 2.3], [9.68, 1.65, 3.05], [3.96, 8.61, 9.0], [8.54, 9.41, 6.55], [2.72, 2.91, 9.04], [4.95, 2.97, 4.47], [4.62, 9.41, 2.67], [7.83, 7.46, 3.47], [8.34, 6.7, 5.91], [6.4, 7.99, 6.77], [3.85, 8.11, 0.45], [6.61, 5.44, 4.39], [2.13, 3.02, 3.74], [2.5, 0.93, 6.98], [4.75, 10.51, 6.45], [8.14, 8.96, 0.9], [8.77, 5.93, 8.62], [6.09, 4.02, 8.84], [5.87, 7.2, 1.83], [2.95, 4.49, 0.66], [10.31, 4.96, 6.03], [5.96, 4.93, 0.46], [0.35, 1.81, 9.73], [7.48, 3.71, 6.2], [9.14, 8.87, 9.63], [6.61, 6.94, 9.16], [0.52, 5.14, 3.86], [4.44, 5.08, 2.72]], "W": [[10.15, 0.01, 3.02], [6.8, 7.25, 4.99], [7.19, 2.84, 7.63], [0.97, 1.37, 8.04], [6.03, 1.84, 3.18], [9.85, 5.35, 1.14], [7.73, 10.01, 10.19]]}}, "density": {"method": "The volume that VASP's r²SCAN+rVV10 gave after the learned potential's quench.", "known_error": "It was 4% from the measured density (root mean square) in 45 oxide glasses and dense films.", "g_per_cm3": 8.51}, "thermal_conductivity": {"method": "Calculated by the harmonic theory of Allen and Feldman, in r²SCAN+rVV10 without spin, by our plane-wave PAW DFT code. That relaxed the cell's atoms again at its volume, to 0.003 eV/Å, and found its force constants by perturbation theory, at 500 eV and Γ. They were interpolated to 4×4×4 wavevectors, with the long-ranged forces of the Born charges. A mode's diffusivity sums its couplings to the others by the heat flux, and we gave that sum's delta function a Gaussian's standard deviation of 1.1 meV, which is four spacings of the lower half of the modes. The modes have Bose–Einstein statistics, and the structure is frozen at every temperature. Anharmonicity, the long free paths of sound waves, any electrons' heat and a film's interfaces are left out.", "known_error": "It usually reads low, and it failed its check on films. For about 55 bulk oxide glasses at room temperature, it gave a median 0.8 of the measured value, and 0.65 to 1.1 for eight in ten. About a quarter of those were measured as diffusivities, which we multiplied by our own heat capacities. For 19 oxide and nitride films the median was 0.8 too, but that range was 0.5 to 1.6, and it predicted the changes between one laboratory's films no better than assuming none. In–Zn and In–Ga–Zn oxides read 0.45 to 0.75, and no oxide of Hf or Zr could be checked. Other temperatures are nearly unchecked, and the cold values can be much lower still, as Si₃N₄'s was at 100 K.", "at_300_k_w_per_m_k": 0.689, "along_x_y_and_z_at_300_k_w_per_m_k": [0.673, 0.637, 0.757], "by_temperature_w_per_m_k": {"100 K": 0.34, "150 K": 0.466, "200 K": 0.563, "250 K": 0.635, "300 K": 0.689, "400 K": 0.758, "500 K": 0.798, "600 K": 0.822}}, "dielectric_response": {"method": "Perturbation theory in r²SCAN+rVV10 by our DFT code, on a shifted 2×2×2 mesh, with the ions' part from the harmonic modes at Γ. One soft mode can dominate that part in a cell.", "known_error": "These weren't themselves checked against measurements. In 356 oxide cells both constants were a median 2% above those of a method in VASP, whose static constant erred by about 25% against measured oxides. That one was 1.6 to 1.8 times too high for five of nine films with much La or Zr, and only 0.4 to 0.6 of the four highest measured constants, those of Nb₂O₅, SrTa₂O₆, LaLuO₃ and a bismuth borate.", "electronic_dielectric_constant": 4.19, "static_dielectric_constant": 15.8, "mean_born_charges_e": {"Hf": 5.07, "O": -2.31, "W": 5.37}}, "run_times": ["r²SCAN+rVV10 relaxation, perturbation theory with a field and Allen–Feldman sums in our DFT code (100 atoms): 814 s on 16 vCPUs (AMD EPYC)."]}